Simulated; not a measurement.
{"formula": "KNa3Al4Si4O16", "space_group": "P6_3", "property": "Bader charges", "method": {"name": "r²SCAN, with Bader's analysis of the density", "program": "our DFT code", "known_error": "In our tests on over 100 crystals, our DFT code's and VASP's mean charges of an element differed by 0.01 e in the median, and by about 0.3 e at most, in perchlorates, where our DFT code's match a calculation with all the electrons."}, "notes": ["A Bader charge is not an oxidation state: in a salt it's usually smaller, and in an alloy it also counts how the atoms share the space.", "Our own script averages the atoms' charges, and gives any maximum of the density on a bond between two like atoms of a non-metal or metalloid to those atoms.", "The remaining notes are on the crystal's structure and ground state.", "The gap in r²SCAN is typically 20 to 30% too narrow, by our tests."], "values": {"mean_charges_e": {"K": 0.87, "Na": 0.9, "Al": 2.58, "Si": 3.33, "O": -1.7}, "mean_basin_volumes_Å3": {"K": 19.3, "Na": 9.2, "Al": 3.5, "Si": 2.7, "O": 18.0}}, "structure": {"cell": {"a": 9.956, "c": 8.391}, "sites": [["K", "2a", 0, 0, 0.0027], ["Na", "6c", 0.0046, 0.4472, 0.4961], ["Al", "2b", "1/3", "2/3", 0.2979], ["Al", "6c", 0.0881, 0.3313, 0.8092], ["Si", "2b", "1/3", "2/3", 0.6951], ["Si", "6c", 0.0888, 0.3322, 0.1806], ["O", "2b", "1/3", "2/3", 0.5034], ["O", "6c", 0.0149, 0.309, 0.0029], ["O", "6c", 0.0443, 0.7794, 0.8066], ["O", "6c", 0.0617, 0.7772, 0.1752], ["O", "6c", 0.1575, 0.5112, 0.2335], ["O", "6c", 0.1687, 0.5256, 0.7578]], "relaxed_in": "r²SCAN", "starting_structure": "a calculated one from the Materials Project"}, "ground_state": {"method": "r²SCAN", "program": "our DFT code", "energy_above_hull_meV_per_atom": 0, "magnetic_order": "none"}, "run_times": {"this_property": ["Our DFT code, r²SCAN single point with Bader charges (56 atoms, 80 k-points): 29 s on 16 vCPUs (AMD EPYC)."]}}